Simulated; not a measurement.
{"property": "core-level binding energies and their shifts (XPS)", "surface": "α-cristobalite SiO₂(101) with 2.4 OSiMe₃ and 2.4 OH per nm²", "species": "AlMe2Cl (chlorodimethylaluminium), adsorbed whole. Its Al is bonded to 1 O of the surface.", "structure_from": "r²SCAN+rVV10 in our DFT code relaxed it, after a search with a learned potential. It's the lowest structure found in which the adsorbate stays whole, and its reactions, which may lead lower, weren't searched for. In that functional it lies at -1.22 eV from the clean slab and the free adsorbate.", "series": ["Core levels after adsorption of the methylaluminium chlorides on α-cristobalite SiO₂(101) with 2.4 OSiMe₃ and 2.4 OH per nm², changing the number of Cl", "Core levels after adsorption of compounds of Al on α-cristobalite SiO₂(101) with 2.4 OSiMe₃ and 2.4 OH per nm², changing the ligands", "Core levels after adsorption of AlMe2Cl on the metals, nitrides and oxides that meet in selective deposition, changing the surface", "Core levels after adsorption of AlMe2Cl on α-cristobalite SiO₂(101), changing how the surface is ended"], "slab": "The slab was cut from the bulk crystal, with two sheets of tetrahedra. Its lowest layers are held at the bulk's places, and their cut bonds are capped with H. Its top was annealed with the learned potential PET-MAD-S 1.6, and r²SCAN+rVV10 then chose among several forms. SiMe₃ took the place of H in half of the silanols. Here its cell has 64 O, 36 Si, 54 H, 14 C, Al and Cl in all, on 1.63 nm², which makes 0.61 of the added species per nm². The groups are crowded, and this is one of several ways to place them.", "definition": "A binding energy is the energy that takes one electron out of that atom's core shell, with the other electrons relaxed and the nuclei held, as in the main line of an X-ray photoelectron spectrum (XPS). It counts from the clean face's vacuum level, with the substrate's own lines held where they are on the clean face, as spectra are aligned in practice. A measured spectrum counts from the sample's Fermi level, and so lies several eV lower, so it's the distances between the lines here, the substrate's included, that compare with one. A shift is this line less the other, so that a positive one is a higher binding energy. Its initial-state part is the change in the depth of the shell's Kohn–Sham level without a hole, and its final-state part is the rest, which is negative where the hole is better screened. Satellites, multiplets and vibrations are left out.", "method": "Plane-wave PAW DFT in VASP 6.6.1, in r²SCAN, HSE06 and PBEsol, all on that one structure, with a cutoff of 450 eV, real-space projectors, Gaussian smearing of 0.05 eV, the Γ point, and the Coulomb kernel cut off across the vacuum. The PAW files are O, Si_GW, H, C, Al_GW and Cl_GW. Each energy is the difference of two self-consistent total energies, with and without the hole (ΔSCF). The hole is spherical and has no spin, and the rest of the core is frozen. The runs have no spin. The electron leaves the slab. Our own classical correction turns the thin slab, with a hole in every cell, into a thick solid with one hole. It treats the hole as a charge in a layered dielectric (after Komsa and Pasquarello, Phys. Rev. Lett. 110, 095505, 2013), whose permittivity is the slab's own answer to a field in r²SCAN. With a hole the bands' fillings are held, with few or no empty bands, so VASP's warnings of too few bands and of their order are expected. The energy is minimised until a step gains under 3 meV, or for at most 16 steps (twice, if those still gain over 30), in PBEsol from the ground state's orbitals, and then in each other functional from the last one's. That aims at the state which grows out of the ground state, though where the hole pulls an empty level down, electrons can drift into it. Charges are Bader's, from critic2, and count the hole's own. They're only a rough guide to a shift, since a hole makes its atom's basin swell, and the border between two atoms of one element moves easily. So a species' gain of Bader electrons overstates what the hole draws from the slab, most of all where its atom is bonded to the surface. A bond here is a distance within about 0.4 Å of the sum of two covalent radii.", "scale": "The calculation gives only differences, so each functional is made to match one measured line of each element, which no shift depends on: Al 2p3/2 at 72.7 eV from the Fermi level in aluminium (as given by Preobrajenski et al., 2021), with HSE06 made to match r²SCAN on AlCl3 gas instead; Cl 2p3/2 at 207.39 eV in HCl gas (as given by Beach, 1985); C 1s at 290.84 eV in CH4 gas (as given by Wang and Chong, 2025); O 1s at 539.9 eV in H2O gas (as given by Ozaki et al., 2016); Si 2p3/2 at 107.1 eV in SiH4 gas (our estimate from the 107.3 eV that Ozaki et al., 2016 give for Si 2p, which we take for the doublet's centre). ", "known_errors": "Our lab check was on OH, water and small molecules on oxides, half of them on TiO₂. r²SCAN missed 14 measured shifts between two lines of one element in one sample by 0.30 eV on average, or 11% of their mean size (HSE06 by 0.31 eV and PBEsol by 0.29 eV), and by 1.1 at most, and had the right sign in 14 of the 14 of 0.2 eV or more. It missed 4 distances between lines of unlike elements by 0.34 eV on average, or 0.16% (HSE06 by 0.26 eV and PBEsol by 0.53 eV), and by 0.5 at most. That met our own marks. It had no case like this one, with such a species on this sort of substrate, so these values' errors may be larger. The scale of Al is set in a metallic crystal, and carries over to other materials less well. On such scales r²SCAN's binding energies of gases were off from measurements by -0.1 to +0.1 eV for Sn, -1.2 to -0.3 eV for Ti, -1.1 to -0.3 eV for Cr, +0.3 to +0.4 eV for Fe and +0.2 to +0.9 eV for Co (at most 0.3%), and no other element was tested. A distance between such a line and another element's has that error too, and shifts between like compounds should be surer. On the molecules by which we chose the PAW files, r²SCAN's shifts differed on average from those of all-electron PySCF, whose whole core relaxes, by 0.15 eV for Al (6%; 6 molecules; 0.09 eV in the final-state part alone), 0.09 eV for Cl (3%; 7 molecules; 0.03 eV in the final-state part alone), 0.05 eV for C (1%; 10 molecules; 0.03 eV in the final-state part alone), 0.03 eV for O (2%; 8 molecules; 0.05 eV in the final-state part alone) and 0.18 eV for Si (7%; 6 molecules; 0.11 eV in the final-state part alone). In tests on a few insulators and semiconductors, a line moved by 0.03 eV on average and 0.16 at most with the holes twice as far apart, at the same coverage (21 holes, in PBEsol); by 0.03 eV on average and 0.10 at most with a thicker slab (9 holes, in PBEsol); by 0.01 eV on average and 0.08 at most with a finer k-mesh (15 holes, in PBEsol); by 0.03 eV on average and 0.13 at most with a cutoff of 600 eV and exact projectors (9 holes, in r²SCAN). Between our thin slabs of one compound, the distance of the substrate's own lines from each other varies by up to about 0.4 eV (0.7 in SrTiO₃). No shift of a surface species from a free molecule was checked against measurements, and such a one also has the error of the face's vacuum level. The lines are for this coverage, and include the field of the species in the other cells. In three PBEsol tests outside metals, a quarter of the coverage moved a line by 0.14 to 0.37 eV, or 14 to 27% of the species' change to the vacuum level. A line also depends on its structure: bonds 0.02 Å shorter moved one molecule's Hf 4f by 0.22 eV.", "substrate": {"about": "Its own lines are of a hole on one atom near the clean slab's middle, which is only 7 Å under its outermost atoms, moved by their initial-state shifts to the mean of that element's atoms there.", "binding_energy_eV": {"Si 2p3/2": {"r²SCAN": 107.84, "HSE06": 107.87, "PBEsol": 107.58}, "O 1s": {"r²SCAN": 537.27, "HSE06": 537.23, "PBEsol": 537.22}}, "electronic_permittivity_in_the_slab's_middle_in_r²SCAN": 2.2, "change_of_the_vacuum_level_from_the_clean_face's_in_r²SCAN_eV": 0.32}, "lines": [{"line": "Al 2p3/2", "atom": "Al1", "which_is": "Al in AlMe2Cl, bonded to 2 C and Cl, and to O of the surface", "atoms_like_it_with_itself": 1, "bond_lengths_ang": {"C": [1.96, 1.96], "Cl": [2.16], "surface O": [1.96]}, "height_over_the_clean_face's_outermost_heavy_atom_ang": -1.7, "binding_energy_eV": {"r²SCAN": 78.37, "HSE06": 78.3, "PBEsol": 78.21}, "shifts": [{"from": "free AlMe2Cl's Al bonded to 2 C and Cl", "eV": {"r²SCAN": -2.08, "HSE06": -2.13, "PBEsol": -2.16}, "initial-state_part_in_r²SCAN_eV": -1.06, "final-state_part_in_r²SCAN_eV": -1.02}], "in_r²SCAN": {"bader_charge_without_and_with_the_hole_e": [2.33, 2.44], "species'_gain_of_bader_electrons_with_the_hole": 0.16, "correction_for_the_hole's_images_already_included_eV": 2.14}}, {"line": "Cl 2p3/2", "atom": "Cl2", "which_is": "Cl in AlMe2Cl, bonded to Al", "atoms_like_it_with_itself": 1, "bond_lengths_ang": {"Al": [2.16]}, "height_over_the_clean_face's_outermost_heavy_atom_ang": -2.3, "binding_energy_eV": {"r²SCAN": 203.25, "HSE06": 203.19, "PBEsol": 203.23}, "shifts": [{"from": "free AlMe2Cl's Cl bonded to Al", "eV": {"r²SCAN": -2.1, "HSE06": -2.14, "PBEsol": -2.14}, "initial-state_part_in_r²SCAN_eV": -1.02, "final-state_part_in_r²SCAN_eV": -1.08}], "in_r²SCAN": {"bader_charge_without_and_with_the_hole_e": [-0.82, -0.02], "species'_gain_of_bader_electrons_with_the_hole": 0.12, "correction_for_the_hole's_images_already_included_eV": 2.13}}, {"line": "C 1s", "atom": "C3", "which_is": "C in AlMe2Cl, bonded to 3 H and Al", "atoms_like_it_with_itself": 2, "bond_lengths_ang": {"H": [1.09, 1.09, 1.1], "Al": [1.96]}, "height_over_the_clean_face's_outermost_heavy_atom_ang": -0.6, "binding_energy_eV": {"r²SCAN": 288.03, "HSE06": 288.06, "PBEsol": 288.09}, "shifts": [{"from": "free AlMe2Cl's C bonded to 3 H and Al", "eV": {"r²SCAN": -1.87, "HSE06": -1.89, "PBEsol": -1.9}, "initial-state_part_in_r²SCAN_eV": -1.0, "final-state_part_in_r²SCAN_eV": -0.87}], "in_r²SCAN": {"bader_charge_without_and_with_the_hole_e": [-0.74, -1.39], "species'_gain_of_bader_electrons_with_the_hole": 0.09, "range_of_the_like_atoms'_initial-state_shifts_from_this_one_eV": [0.0, 0.18], "correction_for_the_hole's_images_already_included_eV": 2.2}}, {"line": "O 1s", "atom": "O4", "which_is": "surface O bonded to H and Si, and to Al of the species", "atoms_like_it_with_itself": 1, "bond_lengths_ang": {"H": [0.97], "Si": [1.69], "species Al": [1.96]}, "height_over_the_clean_face's_outermost_heavy_atom_ang": -3.4, "binding_energy_eV": {"r²SCAN": 539.19, "HSE06": 539.15, "PBEsol": 539.03}, "shifts": [{"from": "the substrate's own line", "eV": {"r²SCAN": 1.92, "HSE06": 1.92, "PBEsol": 1.81}, "initial-state_part_in_r²SCAN_eV": 1.71, "final-state_part_in_r²SCAN_eV": 0.21}], "in_r²SCAN": {"bader_charge_without_and_with_the_hole_e": [-1.52, -0.95], "correction_for_the_hole's_images_already_included_eV": 2.08}}], "agreement_of_the_functionals": {"shifts_whose_sign_they_agree_on": 4, "shifts_whose_sign_they_disagree_on": 0, "their_mean_span": "0.07 eV, or 3% of the shifts' mean size"}, "clean_face's_top_atoms'_binding_energies_in_r²SCAN_eV": ["C bonded to 3 H and Si, 0.0 Å deep: 289.00", "O bonded to H and Si, 3.3 Å deep: 537.76", "O bonded to 2 Si, 2.7 Å deep: 536.72", "C bonded to 3 H and Si, 0.8 Å deep: 288.84", "C bonded to 3 H and Si, 1.9 Å deep: 288.60"], "structure": {"about": "In Å, with z along the outward normal. The atoms with lines are numbered, and the rest of the species and the slab's nearest atoms follow.", "cell_ang": [[12.857, 0.0, 0.0], [-2.052, 12.692, 0.0], [0.0, 0.0, 23.0]], "atoms": ["Al1 0.00 0.00 0.00", "Cl2 -1.39 -1.54 -0.63", "C3 -0.87 1.39 1.08", "O4 0.20 0.95 -1.70", "C 1.78 -0.79 0.27", "H 1.77 -1.81 -0.12", "H 2.09 -0.85 1.32", "H 2.55 -0.20 -0.25", "H -0.71 2.40 0.68", "H -0.51 1.41 2.11", "H -1.95 1.23 1.12", "H -0.14 1.85 -1.68", "Si 0.35 0.28 -3.24", "H 3.48 -1.71 -1.31", "H 1.86 1.86 0.93", "H 2.24 -4.19 0.45", "H 0.10 4.43 2.00", "O 4.17 1.63 -1.01", "H 5.03 -0.74 0.30", "O 1.12 -1.11 -3.03", "H -3.11 -1.11 1.41", "O 1.21 1.30 -4.12", "O -1.11 0.05 -3.87", "H -4.10 1.20 -0.58", "H 1.76 3.32 -0.07", "H 4.21 0.81 2.11", "H -0.41 -3.34 1.35", "O 4.16 -2.29 -1.67", "H -3.66 -3.34 0.20", "H -4.24 -0.25 2.46", "C 2.31 2.83 0.74", "H -1.34 5.33 1.55", "H 2.63 -4.63 -1.20", "C 2.07 -4.95 -0.32", "O -3.46 -0.38 -2.75"]}, "run_times": ["the ground state of a slab in VASP, in PBEsol and then r²SCAN and then HSE06, with its answer to a field (170 atoms): 2,366 s on 16 vCPUs (AMD EPYC).", "a core hole of a slab in VASP, in PBEsol and then r²SCAN and then HSE06, 4 runs (170 atoms): 831 to 1,030 s each on 16 vCPUs (AMD EPYC)."]}